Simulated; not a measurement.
{"material": "amorphous SiO₂/largely crystalline HfO₂ with an oxide layer of 50% La and 50% Zr, at 3.6×10¹⁴ cations/cm²", "family": "thinner and thicker dipole layers between amorphous silica and largely crystalline hafnia", "design": {"dopant": "La", "codopant": "Zr", "share": 50, "cations": 4}, "added_cations_1e14_per_cm2": {"La": 1.81, "Zr": 1.81}, "method": "Learned potentials made this structure. NEP89 quenched the two films, and PET-MAD relaxed them, and then, with every mass set to 25 u, melted the middle of the stack at 5000 K, held it at 3200 K for 4.5 ps, cooled it to 1400 K in 9 ps and then to 100 K, and relaxed it. r²SCAN at 500 eV (PAW, Γ point, dipole correction) then relaxed it for up to 12 steps, towards 0.12 eV/Å. Atoms tagged 0 stayed where the potentials put them, and those tagged 2 moved as one body. The undoped stacks' and crystalline oxides' values were calculated beforehand in the DFT code, with the same PAW files. A threshold shift is the vacuum step of a blank, which is the same stack with a layer of HfO₂, less this stack's. The blank's layer has as many cations as this one. What HSE06 adds to the blank is taken from a blank with eight. No cell was tested for whether bonds still join the silica to the hafnia.", "check_against_measurements": "At this dose the method failed its check. With La, Al and Y, mean shifts from the blank were 0.165 V off, where predicting no shift gives 0.166, though the three came out in the measured order. From the stack with no layer, which wasn't the check's zero, they were 0.05 V off. The measured values were interpolated or scaled from other doses, and the other elements and quantities are unchecked at this one. Measured with La alone, in other stacks: −55 mV for each 10¹⁴/cm² (Suarez-Segovia et al., IEEE Electron Device Letters), and −0.35 V from a cap of unknown dose (Sato et al., VLSI Symposium 2008). No measured shift was compared for Zr.", "limits": "There is no silicon channel, gate metal or fixed charge, and the layer was put at the interface by hand. The potentials have no explicit long-range electrostatics. PET-MAD's energies favour large dipoles more than r²SCAN's do, so it probably exaggerates differences between layers. The slab's free faces can set its gap. The melt's height is fixed by an assumed volume for each oxide, which the added thickness mostly repeats.", "note": "This is one small glass. Its step scatters from glass to glass by 0.6 to 1.2 V, depending on the layer, so only the mean of many is a prediction. A state's shares are as the DFT code divides it among the atoms, and another division would give other shares.", "zero_of_the_shifts": "The blank only adds HfO₂ to HfO₂, which should shift nothing, yet its vacuum step lies 0.21 ± 0.05 V from that of the stack with no layer, for an unknown cause. So the zero of these shifts is unsure by about that much, and those from the blank were mostly more negative than the measured ones.", "threshold_shift_of_all_cells_V": {"mean": -0.257, "standard_error": 0.071, "cells": 127, "mean_from_the_stack_with_no_layer": -0.046}, "r2SCAN": {"vacuum_step_hafnia_less_silica_eV": -1.528, "slab_gap_eV": 4.187, "highest_filled_state_shares": {"O": 0.88, "Si": 0.01, "Hf": 0.0, "Zr": 0.0, "La": 0.1}, "lowest_empty_state_shares": {"O": 0.39, "Si": 0.0, "Hf": 0.55, "Zr": 0.07, "La": 0.0}, "threshold_shift_V": -0.043, "largest_force_left_eV_per_angstrom": 0.227, "dopants": {"La": {"effective_coordination_number": 4.88, "oxygen_bond_angstrom": 2.403, "share_of_its_oxygens_on_Si": 0.36, "share_of_its_oxygens_on_Hf": 0.64}, "Zr": {"effective_coordination_number": 4.48, "oxygen_bond_angstrom": 2.045, "share_of_its_oxygens_on_Si": 0.1, "share_of_its_oxygens_on_Hf": 0.9}}, "Si_O_Si_bridges": 45, "oxygens_on_one_Si": 6, "O_O_bonds": 0}, "structure_from_the_learned_potentials": {"cell_angstrom": [10.5, 10.5, 28.0], "elements": "O O O O O Si Si O O O O O O O Si O O Si O O O Si Si Si Si O O Si O O O Si O Si O O O O O O O Si O O O Si O Si O O Si Si O O Si O Si O O Si Si O O O Si O Si O O Si O Si Hf Hf Hf Hf Hf O O O O Hf O O Hf O Hf Hf Hf O O O O Hf O Hf O O O O O O O O O O O O O O O Hf Hf O Hf O Hf O O O Hf O Hf O O O O Hf O Hf O Hf Hf Hf O O O O O O O O O Hf Zr La La O O O O O O O Zr", "tags": "11101111001111100001111010001011000001101101100001000001001011000110000121212121212221212211122211122221221121121221221211112211111121221221221111111111111", "positions_angstrom": [[3.224, 8.456, 13.165], [2.346, 8.117, 10.702], [2.255, 4.64, 10.103], [6.349, 4.383, 5.846], [6.95, 8.945, 9.404], [3.127, 7.408, 11.921], [2.086, 4.604, 11.723], [4.622, 7.077, 11.394], [3.03, 7.819, 6.199], [0.044, 4.913, 8.577], [10.354, 0.139, 10.24], [8.411, 4.149, 11.808], [8.196, 9.937, 11.608], [6.034, 4.992, 11.688], [3.911, 9.905, 13.518], [4.617, 9.996, 6.367], [5.6, 1.878, 5.853], [1.66, 4.864, 8.633], [2.139, 3.711, 7.601], [2.159, 6.152, 12.292], [7.302, 7.43, 11.518], [6.88, 3.589, 11.579], [2.489, 9.118, 9.464], [7.954, 4.515, 6.111], [6.061, 6.475, 10.995], [3.749, 8.804, 8.548], [10.024, 2.492, 7.532], [2.183, 3.877, 5.98], [6.537, 2.907, 10.128], [4.959, 3.397, 7.926], [10.365, 10.072, 13.052], [9.699, 3.254, 11.454], [3.728, 3.622, 5.55], [8.817, 10.15, 6.247], [9.662, 0.844, 5.515], [1.021, 2.878, 5.385], [1.15, 9.013, 8.545], [6.67, 2.655, 12.89], [6.316, 6.436, 9.379], [2.187, 6.271, 8.038], [0.563, 3.956, 11.947], [3.222, 1.07, 11.136], [5.723, 0.973, 8.325], [9.397, 8.362, 9.907], [2.637, 0.114, 9.986], [6.803, 7.678, 8.398], [1.872, 5.429, 5.572], [10.202, 9.527, 9.029], [5.679, 7.827, 7.229], [0.581, 0.625, 15.534], [5.149, 3.364, 6.298], [10.038, 2.383, 5.904], [9.385, 9.998, 7.748], [8.171, 4.303, 7.726], [5.798, 0.552, 6.743], [4.113, 2.116, 10.236], [9.48, 3.697, 8.474], [8.848, 3.365, 5.365], [9.387, 1.749, 12.079], [4.233, 8.568, 7.034], [7.964, 8.648, 10.656], [9.496, 2.981, 9.89], [7.244, 10.468, 6.364], [8.555, 5.945, 5.594], [9.135, 7.288, 6.314], [3.179, 3.78, 12.506], [5.317, 2.345, 9.157], [8.223, 7.359, 7.672], [0.26, 7.228, 6.491], [1.817, 6.752, 6.527], [8.934, 8.699, 5.512], [9.654, 0.172, 11.709], [0.941, 1.456, 22.199], [5.009, 4.806, 18.482], [3.536, 3.206, 21.114], [2.315, 10.168, 16.444], [8.784, 6.706, 21.091], [8.949, 3.232, 19.004], [2.42, 4.954, 20.819], [7.04, 3.306, 15.438], [7.664, 4.956, 20.806], [7.799, 3.549, 17.31], [4.907, 3.21, 22.588], [7.349, 10.2, 22.624], [6.201, 1.454, 22.21], [2.852, 0.248, 14.448], [3.537, 6.707, 21.112], [10.02, 1.446, 18.404], [8.782, 10.205, 21.09], [2.093, 3.203, 22.635], [9.379, 8.526, 16.76], [7.516, 7.737, 15.237], [6.532, 8.171, 17.564], [6.201, 4.955, 22.208], [10.151, 3.205, 22.566], [0.946, 4.953, 22.201], [8.987, 6.834, 18.895], [9.07, 10.225, 19.024], [6.671, 5.402, 17.561], [4.946, 1.462, 20.629], [4.946, 8.456, 20.627], [7.35, 6.706, 22.622], [2.092, 6.706, 22.628], [0.974, 10.26, 18.004], [7.666, 8.455, 20.803], [10.193, 1.459, 20.609], [10.04, 2.723, 14.29], [0.892, 2.983, 18.324], [10.194, 8.46, 20.611], [6.147, 2.97, 18.333], [5.858, 0.104, 17.32], [6.203, 8.453, 22.206], [10.052, 9.532, 15.015], [7.349, 3.207, 22.624], [0.945, 8.457, 22.199], [4.103, 6.652, 18.867], [3.534, 10.209, 21.111], [4.905, 10.209, 22.583], [9.155, 5.111, 16.92], [2.091, 10.206, 22.632], [6.629, 9.455, 15.75], [4.184, 5.984, 14.43], [4.827, 1.386, 18.432], [3.316, 1.379, 17.053], [10.152, 6.707, 22.565], [4.905, 6.707, 22.587], [3.661, 3.216, 18.952], [10.37, 8.563, 18.536], [1.239, 8.602, 15.491], [7.999, 6.875, 16.986], [1.026, 6.946, 18.453], [0.068, 5.156, 18.385], [8.782, 3.206, 21.091], [2.461, 3.303, 17.088], [2.418, 1.458, 20.816], [10.194, 4.954, 20.613], [1.961, 1.507, 12.055], [2.42, 8.459, 20.818], [4.944, 4.96, 20.628], [3.83, 10.197, 19.069], [10.149, 10.211, 22.565], [7.665, 1.455, 20.813], [1.379, 4.983, 16.852], [1.339, 1.839, 13.949], [4.806, 8.517, 18.452], [2.688, 6.651, 15.822], [4.717, 3.964, 14.213], [3.62, 8.667, 16.814], [5.246, 9.681, 14.398], [8.116, 0.079, 14.905], [8.874, 1.89, 16.808], [4.046, 4.55, 16.761], [2.424, 2.996, 15.07], [4.217, 0.241, 12.156], [8.208, 2.114, 14.395]]}, "structure_after_r2SCAN": {"cell_angstrom": [10.5, 10.5, 28.0], "elements": "O O O O O Si Si O O O O O O O Si O O Si O O O Si Si Si Si O O Si O O O Si O Si O O O O O O O Si O O O Si O Si O O Si Si O O Si O Si O O Si Si O O O Si O Si O O Si O Si Hf Hf Hf Hf Hf O O O O Hf O O Hf O Hf Hf Hf O O O O Hf O Hf O O O O O O O O O O O O O O O Hf Hf O Hf O Hf O O O Hf O Hf O O O O Hf O Hf O Hf Hf Hf O O O O O O O O O Hf Zr La La O O O O O O O Zr", "tags": "11101111001111100001111010001011000001101101100001000001001011000110000121212121212221212211122211122221221121121221221211112211111121221221221111111111111", "positions_angstrom": [[3.245, 8.711, 13.203], [2.416, 8.453, 10.786], [2.345, 4.712, 10.073], [6.349, 4.383, 5.846], [6.925, 8.973, 9.359], [3.17, 7.629, 11.952], [1.997, 4.831, 11.644], [4.626, 7.24, 11.366], [3.03, 7.819, 6.199], [0.044, 4.913, 8.577], [10.348, 0.213, 10.157], [8.336, 4.091, 11.938], [8.111, 10.138, 11.448], [6.001, 5.086, 11.672], [3.982, 10.195, 13.33], [4.617, 9.996, 6.367], [5.6, 1.878, 5.853], [1.66, 4.864, 8.633], [2.139, 3.711, 7.601], [2.137, 6.373, 12.157], [7.284, 7.538, 11.518], [6.779, 3.626, 11.591], [2.498, 9.254, 9.412], [7.954, 4.515, 6.111], [6.047, 6.584, 10.996], [3.749, 8.804, 8.548], [10.024, 2.492, 7.532], [2.183, 3.877, 5.98], [6.534, 2.944, 10.129], [4.959, 3.397, 7.926], [10.295, 9.898, 12.823], [9.665, 3.321, 11.439], [3.728, 3.622, 5.55], [8.817, 10.15, 6.247], [9.662, 0.844, 5.515], [1.021, 2.878, 5.385], [1.15, 9.013, 8.545], [6.472, 2.772, 12.918], [6.315, 6.461, 9.394], [2.187, 6.271, 8.038], [0.465, 4.223, 11.704], [3.153, 1.188, 10.914], [5.723, 0.973, 8.325], [9.377, 8.409, 9.937], [2.616, 0.323, 9.671], [6.803, 7.678, 8.398], [1.872, 5.429, 5.572], [10.202, 9.527, 9.029], [5.679, 7.827, 7.229], [0.656, 1.082, 15.032], [5.149, 3.364, 6.298], [10.038, 2.383, 5.904], [9.385, 9.998, 7.748], [8.171, 4.303, 7.726], [5.798, 0.552, 6.743], [4.093, 2.285, 10.17], [9.48, 3.697, 8.474], [8.848, 3.365, 5.365], [9.54, 1.809, 12.114], [4.233, 8.568, 7.034], [7.928, 8.754, 10.631], [9.36, 3.023, 9.9], [7.244, 10.468, 6.364], [8.555, 5.945, 5.594], [9.135, 7.288, 6.314], [2.86, 3.911, 12.618], [5.336, 2.369, 9.137], [8.223, 7.359, 7.672], [0.26, 7.228, 6.491], [1.817, 6.752, 6.527], [8.934, 8.699, 5.512], [9.636, 0.229, 11.617], [1.085, 2.149, 21.968], [5.164, 5.473, 18.251], [3.679, 3.899, 20.883], [2.358, 10.832, 16.13], [8.927, 7.399, 20.86], [9.048, 3.916, 18.762], [2.563, 5.648, 20.587], [7.218, 4.05, 15.184], [7.808, 5.65, 20.575], [7.932, 4.279, 17.065], [5.05, 3.903, 22.356], [7.492, 10.893, 22.393], [6.344, 2.147, 21.979], [3.078, 0.735, 14.212], [3.68, 7.401, 20.88], [10.12, 2.133, 18.179], [8.925, 10.899, 20.859], [2.236, 3.896, 22.404], [9.464, 9.226, 16.716], [7.993, 8.489, 14.958], [6.569, 8.741, 17.124], [6.344, 5.649, 21.976], [10.294, 3.898, 22.335], [1.089, 5.646, 21.97], [9.133, 7.507, 18.682], [9.202, 10.927, 18.808], [6.841, 6.093, 17.376], [5.089, 2.155, 20.398], [5.09, 9.149, 20.396], [7.493, 7.399, 22.391], [2.235, 7.399, 22.396], [1.064, 11.039, 17.738], [7.809, 9.148, 20.572], [10.336, 2.152, 20.378], [10.209, 3.357, 14.001], [1.0, 3.667, 18.159], [10.337, 9.153, 20.38], [6.276, 3.642, 18.046], [6.016, 0.733, 17.045], [6.346, 9.146, 21.975], [10.058, 9.907, 14.801], [7.492, 3.9, 22.393], [1.088, 9.15, 21.967], [4.262, 7.332, 18.605], [3.678, 10.902, 20.879], [5.048, 10.902, 22.351], [9.328, 5.812, 16.679], [2.234, 10.9, 22.4], [6.776, 10.054, 15.466], [4.149, 6.365, 14.049], [4.992, 2.024, 18.18], [3.465, 1.99, 16.889], [10.295, 7.4, 22.334], [5.049, 7.4, 22.356], [3.818, 3.888, 18.744], [10.589, 9.281, 18.341], [1.293, 9.125, 15.472], [8.202, 7.56, 16.786], [1.179, 7.619, 18.308], [0.216, 5.85, 18.184], [8.926, 3.9, 20.86], [2.588, 3.938, 16.965], [2.561, 2.151, 20.585], [10.337, 5.647, 20.382], [1.911, 1.654, 11.818], [2.564, 9.153, 20.586], [5.087, 5.654, 20.397], [4.008, 10.865, 18.858], [10.293, 10.905, 22.333], [7.808, 2.148, 20.581], [1.567, 5.662, 16.696], [1.505, 2.476, 13.651], [4.928, 9.201, 18.177], [2.877, 7.276, 15.615], [4.77, 4.361, 14.149], [3.702, 9.363, 16.594], [5.384, 9.998, 14.112], [8.266, 0.696, 14.736], [9.034, 2.617, 16.509], [4.2, 5.183, 16.532], [2.497, 3.43, 15.048], [4.168, 0.29, 11.844], [8.41, 2.71, 14.314]]}, "run_times": ["melt and quench of 2 cells with the learned potential PET-MAD, 64 runs (155 atoms): 3,767 to 5,596 s each on 4 vCPUs (AMD EPYC, Intel Xeon).", "r²SCAN relaxation, 128 runs (155 atoms): 109 to 782 s each on 16 vCPUs (AMD EPYC, Intel Xeon).", "HSE06 single point, 3 runs (155 atoms): 532 to 714 s each on 16 vCPUs (AMD EPYC, Intel Xeon)."]}